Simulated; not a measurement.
{"formula": "Tl3AgNp2S6", "space_group": "C2/m", "property": "band gap", "method": {"name": "HSE06, without phonons or spin–orbit coupling", "program": "dft", "known_error": "We have no test on such magnets, and in our tests on four magnetic dioxides of actinides HSE06 missed the measured gap by 0.3 eV on average."}, "notes": ["Whether the gap is direct is judged in the zone of the magnetic cell, which is twice as large as the crystal's primitive cell and folds its bands.", "Spin–orbit coupling, which is left out, splits a partly filled f shell, and may change this gap markedly.", "The remaining notes are on the crystal's structure and ground state.", "A partly filled 5f shell has several states in r²SCAN, and a calculation can end in one that is up to 0.1 eV per atom above the lowest, with another gap and another ranking of the magnetic orders.", "The ground state's moments on neptunium are the spins alone, without the orbital moments that spin–orbit coupling brings. The real moments on neptunium, and their order, may be quite different, or they may vanish.", "r²SCAN puts the filled 5f levels of neptunium too high and the empty ones too low, so the real gap may be much wider than r²SCAN's.", "r²SCAN+rVV10 can choose the wrong magnetic order, or give one to a crystal that really has none."], "values": {"band_gap_eV": 1.76, "gap_type": "indirect", "least_direct_gap_eV": 1.82, "band_gap_with_spin_orbit_eV": null}, "structure": {"cell": {"a": 6.846, "b": 11.968, "c": 7.778, "beta": 106.5}, "sites": [["Tl", "2a", 0, 0, 0], ["Tl", "4g", 0, 0.3423, 0], ["Ag", "2d", 0, 0.5, 0.5], ["Np", "4h", 0, 0.1672, 0.5], ["S", "4i", 0.2195, 0, 0.6931], ["S", "8j", 0.2461, 0.3217, 0.7088]], "relaxed_in": "r²SCAN+rVV10", "starting_structure": "a calculated one from the Alexandria database"}, "ground_state": {"method": "r²SCAN+rVV10", "program": "dft", "energy_above_hull_meV_per_atom": 25, "band_gap_eV": 0.86, "band_gap_with_spin_orbit_eV": 0.76, "magnetic_order": "antiferromagnetic"}, "notes_on_the_results": {"notes": ["HSE06 with spin–orbit coupling isn't set up here for magnets. The change that the coupling makes in r²SCAN+rVV10 would leave a gap of 1.66 eV, but what it does to this partly filled shell there needn't hold in HSE06."]}, "run_times": {"this_property": ["HSE06 single point with band energies, 2 runs (24 atoms, 18 k-points, bands at 9 k-points, spin-polarised): 14 to 41 min each on 32 vCPUs (Intel Xeon).", "PBEsol+U single point, 2 runs (24 atoms, 6 k-points, spin-polarised): 76 s to 5.1 min each on 4 vCPUs (Intel Xeon).", "PBEsol+U search for the lowest filling of the orbitals (24 atoms, 6 k-points, spin-polarised, light settings): 14 min on 4 vCPUs (Intel Xeon).", "Together these used 31 vCPU-hours."]}}